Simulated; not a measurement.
{"formula": "LaMgIrSi2", "space_group": "I-4m2", "property": "Mössbauer parameters", "of": {"nucleus": "193Ir"}, "method": {"name": "r²SCAN", "program": "dft", "known_error": "These runs use's own PAW data, which differ from the ground state's."}, "notes": ["Spin–orbit coupling is left out, which can move the gradients at and beside Ir. In our tests it moved some heavy elements' by next to nothing, and Bi's in Bi₂Se₃ by over half."], "caution": "The crystal's structure or ground state is in some doubt; see the notes after the results.", "values": {"sites": {"Ir": {"isomer_shift_mm_per_s": -0.09, "quadrupole_splitting_mm_per_s": -1.33, "Vzz_1e21_V_per_m2": -8.62, "asymmetry": 0, "Vzz_axis": "along c"}}}, "structure": {"cell": {"a": 4.158, "c": 10.799}, "sites": [["La", "2a", 0, 0, 0], ["Mg", "2c", 0, 0.5, 0.25], ["Ir", "2d", 0, 0.5, 0.75], ["Si", "4e", 0, 0, 0.3858]], "relaxed_in": "r²SCAN", "starting_structure": "a calculated one from the Open Quantum Materials Database"}, "ground_state": {"method": "r²SCAN", "program": "dft", "energy_above_hull_meV_per_atom": 81, "magnetic_order": "none"}, "notes_on_the_results": {"notes": ["The parameters are for atoms at rest. Velocities are for the γ ray of 73 keV. The splitting has the sign of eQVzz, for the ground level's tabulated quadrupole moment Q of +751 mb (Stone, IAEA, INDC(NDS)-0833, 2021).", "By Löwdin's projections in the DFT code, Ir's d orbitals hold 8.22 electrons, and dxy + dx²−y² − (dxz + dyz)/2 − dz² is +0.15, with z along the axis of Vzz. These counts move charge from anions to cations, so they compare only between sites with like neighbours, and to about 0.03 electron. A positive imbalance makes Vzz more positive, but uneven p orbitals, which aren't counted, often outweigh it.", "The isomer shift is against Ir metal, from the density at the nucleus by a straight line that is fitted to the measured shifts of 7 sites. So few sites make the known error itself unsure, and five of them are complex ions, which we calculated in salts of our own choice.", "The remaining notes are on the crystal's structure and ground state.", "Another structure of this formula, one from our own calculations in space group P4/nmm, lies 73 meV per atom below the crystal."]}, "run_times": {"this_property": ["r²SCAN single point with electric field gradients (5 atoms, 4,608 k-points): 22 s on 4 vCPUs (Intel Xeon).", "r²SCAN single point with electric field gradients on a coarser k-mesh as a check (5 atoms, 1,944 k-points): 12 s on 4 vCPUs (Intel Xeon).", "r²SCAN single point (5 atoms, 972 k-points): 20 s on 4 vCPUs (AMD EPYC).", "Together these used 3.6 vCPU-minutes."]}}